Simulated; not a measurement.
{"formula": "Ti4CN3", "space_group": "P2/c", "property": "orbital make-up of the electronic states", "method": {"name": "r²SCAN, with Löwdin's projections of the states", "program": "our DFT code", "known_error": "In our tests on 61 crystals, our DFT code and VASP agreed within 0.05 eV on a centre and 1 point on a share nine times in ten, but another choice of orbitals often changes a share by 10 to 60% of itself, and typically moves a centre by 0.1 eV, or by 0.3 for an early metal's d and 0.7 for a metal's p."}, "notes": ["Our DFT code projects the states on free atoms' orbitals, made orthogonal by Löwdin's method, and our own script averages over energy, so counts and shares are approximate.", "A shell's centre is the mean energy of the middle 80% of its filled states, over all its element's atoms, and its marks are the means around their 10% and 90% points. Its count includes its share of the bonds, so a formally empty shell has one too.", "What a shell has below the lowest energy that is counted, as in the 2s bands of N, O and F, is left out, so its count can be short.", "Energies are from the Fermi level, and states are counted down to −12 eV. A shell may have gaps between its marks, so its centre is a mean and needn't be a level. Weight in a distant band can pull a mark far out, and the centre too.", "Densities of states are of both spins, and are converged to about 5%, except beside narrow peaks and in dips. Those at the Fermi level are averaged over about 0.1 eV, so beside a steep edge they take in its tail.", "The rest of the states lies in shells that aren't named, such as most elements' outer s, or in no orbital, as between the atoms. Most metals' empty p shells aren't projected on, so their neighbours' counts and shares take in part of that weight."], "values": {"filled_shells": {"Ti 3d": {"electrons_per_atom": 2.5, "centre_eV": -4.04, "lower_mark_eV": -6.9, "upper_mark_eV": -0.5}, "C 2p": {"electrons_per_atom": 3.4, "centre_eV": -4.05, "lower_mark_eV": -6.1, "upper_mark_eV": -2.7}, "N 2p": {"electrons_per_atom": 4.2, "centre_eV": -5.27, "lower_mark_eV": -6.8, "upper_mark_eV": -3.3}}, "states_at_the_fermi_level_per_eV_per_atom": 0.32, "mean_states_per_eV_per_atom_in_ranges_from_the_fermi_level": {"−1.5 to 0 eV": 0.22, "−0.3 to 0 eV": 0.3, "0 to 0.3 eV": 0.36, "0 to 1.5 eV": 0.57}, "shares_at_the_fermi_level_percent": {"Ti 3d": 84, "N 2p": 11, "C 2p": 3, "the rest": 2}, "states_at_the_fermi_level_per_eV_per_atom_of_its_element": {"Ti 3d": 0.54, "C 2p": 0.078, "N 2p": 0.096}}, "structure": {"cell": {"a": 5.219, "b": 6.016, "c": 5.211, "beta": 109.49}, "sites": [["Ti", "4g", 0.244, 0.1228, 0.0018], ["Ti", "4g", 0.2511, 0.3716, 0.4928], ["C", "2e", 0, 0.1259, 0.25], ["N", "2e", 0, 0.623, 0.25], ["N", "2f", 0.5, 0.3764, 0.25], ["N", "2f", 0.5, 0.8731, 0.25]], "relaxed_in": "r²SCAN", "starting_structure": "a calculated one from the Alexandria database"}, "ground_state": {"method": "r²SCAN", "program": "our DFT code", "energy_above_hull_meV_per_atom": 0, "magnetic_order": "none"}, "notes_on_the_results": {"notes": ["Within 1.5 eV of the Fermi level the density of states, per eV and atom and averaged over about 0.1 eV, is highest (0.92) at the upper end of that range. Within 1.5 eV of the Fermi level it is lowest (0.097) at the lower end of that range."]}, "run_times": {"this_property": ["Our DFT code, r²SCAN single point with density of states (16 atoms, 294 k-points, 2,156-point k-mesh for the density of states): 39 s on 16 vCPUs (AMD EPYC)."]}}